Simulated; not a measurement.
{"formula": "I2O5", "space_group": "P2_1/c", "property": "electronic permittivity and Born charges", "method": {"name": "HSE06 perturbation theory, with the ions held, on the structure from r²SCAN", "program": "dft", "known_error": "In our tests of HSE06 on 19 crystals without moments, the electronic permittivity was typically 2% from the measured one, and at worst 35% too low."}, "notes": ["The indices and the reflectance, at normal incidence, hold well below the gap and above the vibrations, and the polarisability is by Clausius and Mossotti's relation. A single permittivity is a mean over directions, and the single index and the reflectance follow from the mean electronic permittivity. The principal indices are listed lowest first, and the birefringence is their spread.", "Tensors have x along a and y in the plane of a and b, and a Born tensor is that of the atom at its site's listed position, with a row for each direction of the field. An element's sites are numbered in the structure's order.", "The structure's stability wasn't tested in HSE06.", "The values leave out spin–orbit coupling.", "The remaining notes are on the crystal's structure and ground state.", "The gap in r²SCAN is typically 20 to 30% too narrow, by our tests."], "values": {"electronic_permittivity": 4.32, "refractive_index": 2.08, "principal_refractive_indices": [1.896, 2.061, 2.263], "birefringence": 0.367, "reflectance_below_the_gap": 0.123, "electronic_polarisability_Å3_per_formula_unit": 13.8, "electronic_permittivity_tensor": [[5.07, 0, 0.26], [0, 4.25, 0], [0.26, 0, 3.64]], "born_charges_e": [{"site": "I1", "mean": 4.96, "tensor": [[6.61, 0.07, -0.55], [-0.66, 4.3, 1.48], [-0.25, 0.51, 3.96]]}, {"site": "I2", "mean": 5.18, "tensor": [[6.21, -2.17, 1.87], [-1.26, 5.72, 0.64], [1.15, 0.45, 3.62]]}, {"site": "O1", "mean": -2.12, "tensor": [[-2.85, 2.05, 0.15], [1.26, -2.11, -0.32], [-0.27, 0.35, -1.4]]}, {"site": "O2", "mean": -1.73, "tensor": [[-1.34, 0.42, -0.62], [0.3, -0.98, -0.1], [-0.63, 0.71, -2.86]]}, {"site": "O3", "mean": -2.47, "tensor": [[-4.13, -2.43, 0.52], [-1.83, -2.38, 0.36], [0.4, 0.25, -0.91]]}, {"site": "O4", "mean": -1.59, "tensor": [[-1.87, 0.61, 0.21], [0.93, -1.89, -0.33], [-0.04, 0.06, -1.0]]}, {"site": "O5", "mean": -2.24, "tensor": [[-2.63, 1.93, -1.58], [1.53, -2.66, 1.35], [-0.37, 0.59, -1.42]]}]}, "structure": {"cell": {"a": 11.034, "b": 5.068, "c": 8.237, "beta": 107.25}, "sites": [["I", "4e", 0.126, 0.1188, 0.2157], ["I", "4e", 0.3739, 0.6783, 0.1589], ["O", "4e", 0.0145, 0.6544, 0.6545], ["O", "4e", 0.1958, 0.0367, 0.4341], ["O", "4e", 0.2497, 0.5305, 0.6209], ["O", "4e", 0.3095, 0.0066, 0.7968], ["O", "4e", 0.4897, 0.6429, 0.8339]], "relaxed_in": "r²SCAN", "starting_structure": "a calculated one from the Materials Project"}, "ground_state": {"method": "r²SCAN", "program": "dft", "energy_above_hull_meV_per_atom": 0, "magnetic_order": "none"}, "notes_on_the_results": {"notes": ["Light that passes straight through the layers has indices of 2.061 and 2.248, which differ by 0.188."]}, "run_times": {"this_property": ["HSE06 single point (28 atoms, 9 k-points): 47 s on 16 vCPUs (Intel Xeon).", "HSE06 DFPT permittivity and Born charges with their ground state (28 atoms, 9 k-points, further k-points of its own for the field's response): 3.9 min on 16 vCPUs (Intel Xeon).", "Together these used 75 vCPU-minutes."]}}